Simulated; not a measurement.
{"formula": "Ra3Cm2MoO9", "space_group": "P-3m1", "property": "refractive index and optical absorption", "method": {"name": "r²SCAN by independent particles, moved to HSE06's gap, without excitons, local fields, phonons or spin–orbit coupling", "program": "dft", "known_error": "We have no test on magnets, and in our tests on 54 other crystals with direct gaps over 1.2 eV, it missed the refractive index measured below the gap by 3% on average."}, "notes": ["In a magnet one shift for all transitions is crude, and those within an ion's own shell, which colour many such crystals, are missing. If p, d or f levels of Cm form a band edge, spin–orbit coupling mixes them, which can brighten a weak or forbidden transition, though not one that parity forbids. r²SCAN misplaces the f levels of Cm, so the transitions from or to them are unreliable.", "Spin–orbit coupling, which is left out, narrows the band gap by an estimated 0.44 eV, and may move the onsets by as much. A solar cell's efficiency could be far from this one.", "The onsets share the error of HSE06's gap. We have no test on such magnets, and in our tests on four magnetic dioxides of actinides HSE06 missed the measured gap by 0.3 eV on average.", "The remaining notes are on the crystal's structure and ground state.", "Nearly all the compounds of Cm and Ra from which the hull is built are copies of like elements' compounds, so a missing competing phase is likelier than usual.", "The gap in r²SCAN is typically 20 to 30% too narrow, by our tests.", "With spin–orbit coupling a gap in r²SCAN is usually too narrow, so it needn't be nearer the real one than the gap without.", "r²SCAN can choose the wrong magnetic order, or give one to a crystal that really has none."], "structure": {"cell": {"a": 6.201, "c": 7.566}, "sites": [["Ra", "1a", 0, 0, 0], ["Ra", "2d", "1/3", "2/3", 0.3241], ["Cm", "2d", "1/3", "2/3", 0.8257], ["Mo", "1b", 0, 0, 0.5], ["O", "3e", 0.5, 0, 0], ["O", "6i", 0.1477, 0.8523, 0.6462]], "relaxed_in": "r²SCAN", "starting_structure": "a guess, made by putting other elements into another crystal's structure, with its cell estimated from like compounds, by learned potentials and a fit to DFT's volumes"}, "values": {"refractive_index_at_long_wavelengths": 2.21, "electronic_permittivity": 4.87, "refractive_index_at_589_nm": 2.35, "birefringence_at_long_wavelengths": 0.001, "birefringence_at_589_nm": 0.005, "abbe_number": null, "onset_of_direct_absorption_at_1_per_μm_eV": 2.57, "onset_above_band_gap_eV": 0.05, "onset_of_direct_absorption_at_10_per_μm_eV": 2.71, "direct_absorption_at_589_nm_per_μm": 0, "efficiency_of_an_ideal_solar_cell_0.5_μm_thick_by_direct_absorption_percent": 10.9}, "ground_state": {"method": "r²SCAN", "program": "dft", "energy_above_hull_meV_per_atom": 0, "magnetic_order": "antiferromagnetic"}, "notes_on_the_results": {"notes": ["Every transition is moved up by 1.25 eV, which makes the least direct gap 2.56 eV, as in HSE06. The band gap in HSE06 is 2.52 eV, and without phonons nothing is absorbed between the two.", "The transition across r²SCAN's least direct gap, at L, is weak: its Kane energy 2|p|²/m is 0.07 eV, as a mean over polarisations (0.10 across c and 0.00 along c). The first transition at that point whose mean Kane energy is 1 eV or more lies 2.83 eV higher.", "The polarisations' onsets lie close together: their spread, from where one reaches 1 per μm to where all do, is 0.04 eV.", "Up to 10 eV, the mean ε₂, smoothed by 0.1 eV, has peaks of 2.2 at 2.9 eV, 2.4 at 3.4 eV, 6.6 at 5.5 eV and 6.1 at 9.1 eV.", "The mean index rises by 0.3011 from 656 to 486 nm, for an Abbe number of 4.5, which doesn't count, since the crystal absorbs at or near those wavelengths.", "Sunlight (AM1.5G) offers 5.9 mA/cm² above the band gap of 2.52 eV, of which a film 500 nm thick on a mirror, with no reflection at its front, absorbs 5.3. With only the radiative loss of a perfect absorber with that gap, a film's efficiency would be 10.9%."]}, "run_times": {"this_property": ["HSE06 single point with band energies (15 atoms, 36 k-points, bands at 3 k-points, spin-polarised): 2.4 min on 32 vCPUs (AMD EPYC).", "r²SCAN single point with independent-particle optics, 2 runs (15 atoms, 144 k-points, spin-polarised): 1.9 min (1 k-point for the optics, 65 empty bands) and 21 min (96 empty bands, k·p interpolation between the k-points) on 4 vCPUs (AMD EPYC).", "Together these used 2.8 vCPU-hours."]}}